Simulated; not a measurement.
{"formula": "Sc5Ir4Si10", "space_group": "P4/mbm", "property": "Bader charges", "method": {"name": "r²SCAN, with Bader's analysis of the density", "program": "our DFT code", "known_error": "In our tests on over 100 crystals, our DFT code's and VASP's mean charges of an element differed by 0.01 e in the median, and by about 0.3 e at most, in perchlorates, where our DFT code's match a calculation with all the electrons."}, "notes": ["Sites are numbered by element in the order of the structure's list, and are given only where an element's atoms differ by 0.05 e or more.", "A Bader charge is not an oxidation state: in a salt it's usually smaller, and in an alloy it also counts how the atoms share the space.", "Our own script averages the atoms' charges, and gives any maximum of the density on a bond between two like atoms of a non-metal or metalloid to those atoms.", "Electrons between the atoms, as in an electride, count as an atom's unless the density has a maximum there.", "The values leave out spin–orbit coupling."], "structure": {"cell": {"a": 12.344, "c": 4.082}, "sites": [["Sc", "2a", 0, 0, 0], ["Sc", "4h", 0.1165, 0.6165, 0.5], ["Sc", "4h", 0.3266, 0.8266, 0.5], ["Ir", "8i", 0.0194, 0.2462, 0], ["Si", "4g", 0.4339, 0.9339, 0], ["Si", "8i", 0.1656, 0.7996, 0], ["Si", "8j", 0.0062, 0.1517, 0.5]], "relaxed_in": "r²SCAN", "starting_structure": "a calculated one from the Materials Project"}, "values": {"mean_charges_e": {"Sc": 1.61, "Ir": -2.52, "Si": 0.2}, "charges_of_unlike_sites_e": {"Sc1": 1.58, "Sc2": 1.66, "Sc3": 1.59, "Si1": -0.18, "Si2": 0.14, "Si3": 0.45}, "mean_basin_volumes_Å3": {"Sc": 11.0, "Ir": 25.2, "Si": 15.5}}, "ground_state": {"method": "r²SCAN", "program": "our DFT code", "energy_above_hull_meV_per_atom": 0, "magnetic_order": "none"}, "run_times": {"this_property": ["Our DFT code, r²SCAN single point with Bader charges (38 atoms, 144 k-points): 37 s on 16 vCPUs (AMD EPYC)."]}}